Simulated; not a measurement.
{"formula": "YAl3Cl12", "space_group": "P3_112", "property": "relaxed structure and formation energy", "method": {"name": "r²SCAN+rVV10", "program": "dft", "known_error": "On crystals of molecules or chains in our tests, it missed measured formation enthalpies by 0.07 eV per atom and volumes by 3% on average. Its competing phases and elements may have used any of our builds. Put on one zero, their energies agreed within 0.13 meV per atom in nine of ten, but about one magnetic run in fifty ended in another state."}, "notes": ["A learned potential took the relaxation's first steps, and DFT finished it. No distortion of lower symmetry was looked for, except any that an order of spins or orbitals brings, so the crystal may be unstable against one.", "The hull is built from a list of measured and predicted phases of these elements, in the same method. Most of those were relaxed by a learned potential and then loosely by DFT, which in a few left the potential's cell as it was.", "In our tests the cohesive energies of 22 transition metals missed by 0.4 eV per atom on average, and a compound carries its elements' errors in proportion.", "A label such as Al1 counts that element's sites, in the structure's order.", "Our list of phases has no other structure of this formula, so none was compared.", "The gap of a halide in r²SCAN+rVV10 is typically 25 to 35% too narrow, by our tests."], "structure": {"cell": {"a": 10.339, "c": 15.325}, "sites": [["Y", "3a", 0.1692, 0.8308, "1/3"], ["Al", "3b", 0.9284, 0.0716, "5/6"], ["Al", "6c", 0.0301, 0.4428, 0.2654], ["Cl", "6c", 0.0094, 0.1754, 0.5144], ["Cl", "6c", 0.0206, 0.4781, 0.6088], ["Cl", "6c", 0.1581, 0.3391, 0.2845], ["Cl", "6c", 0.1613, 0.5035, 0.8042], ["Cl", "6c", 0.2799, 0.13, 0.3851], ["Cl", "6c", 0.5007, 0.1812, 0.8755]], "relaxed_in": "r²SCAN+rVV10", "before_relaxation": {"source": "a calculated one from the Materials Project", "space_group": "P3_112", "cell": {"a": 10.621, "c": 15.736}, "sites": [["Y", "3a", 0.1623, 0.8377, "1/3"], ["Al", "3b", 0.9359, 0.0641, "5/6"], ["Al", "6c", 0.0306, 0.4588, 0.269], ["Cl", "6c", 0.0016, 0.168, 0.5167], ["Cl", "6c", 0.01, 0.4553, 0.6109], ["Cl", "6c", 0.1575, 0.3614, 0.2896], ["Cl", "6c", 0.1615, 0.4922, 0.7976], ["Cl", "6c", 0.2593, 0.1257, 0.387], ["Cl", "6c", 0.5065, 0.1705, 0.8762]]}}, "values": {"formation_energy_eV_per_atom": -2.029, "energy_above_hull_meV_per_atom": 39, "cohesive_energy_eV_per_atom": 3.99, "band_gap_eV": 4.55, "gap_is_direct": true, "least_direct_gap_eV": 4.55, "density_g_per_cm3": 2.09, "volume_Å3_per_atom": 29.56, "magnetic_order": "none", "dimensions_of_bonding": 1, "is_polar": false, "nearest_neighbours_Å": {"Al–Cl": 2.09, "Y–Cl": 2.73}, "neighbours": {"Y": "8 Cl at 2.73 to 2.87 Å [YCl₈ square antiprism]", "Al1 and Al2": "4 Cl at 2.09 to 2.21 Å [AlCl₄ tetrahedron, angles 96 to 119°]", "Cl1, Cl2, Cl4 and Cl5": "1 Al at 2.14 to 2.21 Å and 1 Y at 2.73 to 2.87 Å", "Cl3 and Cl6": "1 Al at 2.09 to 2.10 Å"}, "shortest_distances_of_other_pairs_Å": {"Y–Al": 3.67}, "lowest_mixture_of_other_formulas": [{"formula": "AlCl3", "space_group": "C2/m", "share_of_atoms": 0.75, "formation_energy_eV_per_atom": -1.856, "structure_is_from": "the Materials Project"}, {"formula": "YCl3", "space_group": "Cmcm", "share_of_atoms": 0.25, "formation_energy_eV_per_atom": -2.705, "structure_is_from": "our own calculations"}], "energy_above_that_mixture_meV_per_atom": 39}, "notes_on_the_results": {"notes": ["Through its 8 Cl, Y shares edges with 4 Al. Through its 4 Cl, Al1 shares edges with 2 Y. Through its 4 Cl, Al2 shares an edge with 1 Y.", "The strongest bonds, judged by their lengths, form chains, and the shortest contact between those is Cl–Cl at 3.37 Å.", "The formation energy is relative to hcp Y (ferromagnetic in r²SCAN+rVV10, unlike the real metal; the moments lower that metal by about 40 meV per Y atom), fcc Al and Cl₂ molecules.", "The YCl₃ in the mixture lies 29 meV per atom below a measured form, which is in space group C2/m (COD 1528118).", "The relaxed crystal is itself among the listed phases, one from the Materials Project, and the Materials Project or the COD lists a sample in its space group.", "No moments survive from a start with parallel spins.", "The band gap is direct, at Γ."]}, "run_times": {"relaxation_and_ground_state": ["The learned potential PET-MAD, first guess at the structure, which DFT may not use (48 atoms): 23 s on 4 vCPUs (AMD EPYC).", "r²SCAN+rVV10 single point (48 atoms, 12 k-points, spin-polarised): 56 s on 4 vCPUs (Intel Xeon 6975P-C).", "r²SCAN+rVV10 relaxation (48 atoms, 12 k-points, 8 steps): 6 s on one H100 GPU.", "r²SCAN+rVV10 relaxation (48 atoms, 48 k-points, 2 steps): 73 s on 16 vCPUs (Intel Xeon).", "r²SCAN+rVV10 single point with band energies, 2 runs (48 atoms, 12 k-points): 87 s (bands at 18 k-points) and 2.4 min (bands at 3 k-points) on 4 vCPUs (AMD EPYC).", "Together these used 40 vCPU-minutes and 6 s of an H100."]}}